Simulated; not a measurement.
{"formula": "B2AsP", "space_group": "I-42d", "property": "phonon spectrum", "method": {"name": "harmonic phonons by finite displacements in r²SCAN", "program": "The DFT code for the forces and phonopy 4.13 for the interpolation, with our own scripts for the force constants and sums", "known_error": "In our tests of r²SCAN on insulators without moments, the highest optical frequency at Γ, without any longitudinal shift, was typically 1.3% from the measured one (91 crystals) and the entropy at 298 K 1.2% (62), with nine in ten within about 6 and 4%, but one soft polar mode was 30% too low."}, "notes": ["The force constants are from frozen waves at 10 distinct wavevectors, on a superlattice that is at least 13 Å across.", "The LO–TO splitting is from Born charges and ε∞ found by perturbation theory with r²SCAN.", "The optical frequencies at Γ are without the shift of the longitudinal modes.", "The sums over the modes are given whether or not the crystal survives to each temperature, and leave out anharmonicity and thermal expansion.", "An instability between the calculated wavevectors could be missed, as could a weak one to a uniform strain.", "The Debye temperature is that of a Debye spectrum with the same mean frequency, and can lie far from the usual one, which rests on the sound waves.", "The dispersion's lines are in the reciprocal axes of the conventional cell, and run from Γ up to the wave that doubles the primitive cell. A point with * is interpolated, which is least sure for the lowest branches, and can make a real mode imaginary. At ζ = 0 the longitudinal modes have their shift for that direction.", "Wavevectors q are in the reciprocal axes of the conventional cell.", "The remaining notes are on the crystal's structure and ground state.", "The gap in r²SCAN is typically 20 to 30% too narrow, by our tests."], "values": {"has_imaginary_modes": false, "highest_frequency_cm-1": 793, "optical_frequencies_at_gamma_cm-1": [224, 224, 262, 301, 348, 348, 391, 391, 472, 637, 637, 644, 647, 693, 693, 718, 745, 771, 774, 774, 791], "highest_longitudinal_frequency_at_gamma_cm-1": 793, "frequencies_at_zone_boundary_cm-1": {"q = (1/2, 1/2, 0)": [164, 164, 172, 172, 211, 211, 297, 297, 355, 355, 437, 437, 663, 663, 680, 680, 722, 722, 730, 730, 747, 747, 774, 774], "q = (1/2, 0, 1/2)": [173, 194, 210, 218, 230, 238, 313, 317, 330, 361, 397, 420, 637, 654, 661, 674, 687, 701, 711, 731, 745, 763, 770, 771], "q = (0, 0, 1)": [174, 174, 185, 185, 218, 218, 288, 288, 342, 342, 441, 441, 642, 642, 661, 661, 711, 711, 735, 735, 757, 757, 788, 788]}, "dispersion_cm-1": {"(ζ, 0, 0)": {"ζ = 0": [0, 0, 0, 224, 224, 262, 301, 348, 348, 391, 391, 472, 637, 637, 644, 647, 693, 693, 718, 745, 771, 774, 776, 791], "ζ = 1/4*": [103, 105, 152, 227, 239, 243, 291, 337, 342, 389, 391, 452, 636, 639, 658, 663, 684, 696, 709, 747, 754, 766, 778, 783], "ζ = 1/2": [171, 180, 195, 214, 246, 257, 293, 309, 341, 379, 397, 411, 635, 650, 666, 684, 685, 694, 708, 731, 747, 758, 772, 780], "ζ = 3/4*": [179, 187, 192, 211, 217, 239, 289, 301, 347, 352, 417, 425, 637, 647, 657, 669, 702, 717, 720, 740, 751, 752, 777, 782], "ζ = 1": [174, 174, 185, 185, 218, 218, 288, 288, 342, 342, 441, 441, 642, 642, 661, 661, 711, 711, 735, 735, 757, 757, 788, 788]}, "(ζ, ζ, 0)": {"ζ = 0": [0, 0, 0, 224, 224, 262, 301, 348, 348, 391, 391, 472, 637, 637, 644, 647, 693, 693, 718, 745, 771, 774, 776, 791], "ζ = 1/8*": [68, 78, 113, 221, 238, 251, 294, 336, 351, 387, 396, 462, 636, 638, 652, 656, 688, 695, 714, 746, 763, 771, 774, 787], "ζ = 1/4": [126, 149, 195, 210, 223, 239, 275, 308, 352, 382, 411, 443, 639, 650, 671, 674, 686, 703, 704, 746, 750, 767, 768, 779], "ζ = 3/8*": [162, 172, 196, 199, 200, 216, 268, 319, 332, 377, 428, 437, 646, 666, 682, 683, 707, 713, 715, 737, 742, 760, 771, 775], "ζ = 1/2": [164, 164, 172, 172, 211, 211, 297, 297, 355, 355, 437, 437, 663, 663, 680, 680, 722, 722, 730, 730, 747, 747, 774, 774]}, "(0, 0, ζ)": {"ζ = 0": [0, 0, 0, 224, 224, 262, 301, 348, 348, 391, 391, 472, 637, 637, 644, 647, 693, 693, 718, 745, 771, 774, 774, 793], "ζ = 1/4*": [57, 57, 78, 221, 221, 257, 298, 336, 336, 402, 402, 461, 638, 638, 647, 650, 694, 694, 722, 747, 769, 769, 772, 793], "ζ = 1/2": [109, 109, 148, 212, 212, 246, 293, 315, 315, 421, 421, 432, 640, 640, 653, 657, 699, 699, 732, 754, 757, 757, 775, 793], "ζ = 3/4*": [150, 150, 197, 198, 198, 231, 296, 296, 304, 391, 435, 435, 641, 641, 658, 661, 706, 706, 743, 743, 746, 760, 781, 792], "ζ = 1": [174, 174, 185, 185, 218, 218, 288, 288, 342, 342, 441, 441, 642, 642, 661, 661, 711, 711, 735, 735, 757, 757, 788, 788]}}, "density_of_states": {"bin_width_cm-1": 40, "percent_of_modes": [0, 0, 1, 3, 9, 10, 3, 7, 5, 5, 7, 0, 0, 0, 0, 2, 13, 12, 12, 11]}, "mean_frequency_cm-1": 495, "mean_frequency_by_element_cm-1": {"B": 661, "As": 244, "P": 413}, "debye_temperature_of_the_mean_frequency_K": 949, "widest_gap_cm-1": 162, "branch_groups": [{"branches": 12, "range_cm-1": [0, 472], "kinetic_energy_percent": {"As": 47, "P": 41, "B": 12}}, {"branches": 12, "range_cm-1": [634, 793], "kinetic_energy_percent": {"B": 88}}], "zero_point_energy_meV_per_atom": 92.0, "vibrational_free_energy_meV_per_atom": {"50 K": 92, "100 K": 91, "200 K": 87, "298 K": 77, "600 K": 16, "1000 K": -118}, "vibrational_entropy_J_per_K_mol_atoms": {"50 K": 0.3, "100 K": 2.0, "200 K": 7.2, "298 K": 12.5, "600 K": 25.9, "1000 K": 37.6}, "isochoric_heat_capacity_J_per_K_mol_atoms": {"50 K": 0.9, "100 K": 4.5, "200 K": 11.0, "298 K": 15.7, "600 K": 21.8, "1000 K": 23.7}, "isochoric_specific_heat_at_298_K_J_per_g_K": 0.493, "mean_on_site_force_constant_N_per_m": {"B": 292, "As": 329, "P": 363}, "rms_displacement_along_one_axis_at_298_K_Å": {"B": 0.062, "As": 0.052, "P": 0.053}, "rms_displacement_along_one_axis_at_0_K_Å": {"B": 0.052, "As": 0.033, "P": 0.04}, "rms_displacement_by_axis_at_298_K_Å": {"B": {"c": 0.062, "perpendicular to c": 0.062}, "As": {"c": 0.052, "perpendicular to c": 0.052}, "P": {"c": 0.053, "perpendicular to c": 0.053}}}, "structure": {"cell": {"a": 4.659, "c": 9.305}, "sites": [["B", "8d", 0.2684, 0.25, 0.125], ["As", "4a", 0, 0, 0], ["P", "4b", 0, 0, 0.5]], "relaxed_in": "r²SCAN", "starting_structure": "a calculated one from the Alexandria database"}, "ground_state": {"method": "r²SCAN", "program": "dft", "energy_above_hull_meV_per_atom": 17, "magnetic_order": "none"}, "notes_on_the_results": {"notes": ["The zone's boundary is listed only where a wave doubles the cell. The softest mode there has 84% of its kinetic energy on As and 10% on B. As moves furthest."]}, "run_times": {"this_property": ["r²SCAN single point, 9 runs (8 atoms, 256 k-points): 9 to 17 s each on 4 vCPUs (AMD EPYC), summing to 2.3 min.", "r²SCAN single point, 60 runs: from 7 s (16 atoms, 128 k-points) to 35 s (32 atoms, 64 k-points) on 16 vCPUs (AMD EPYC), summing to 18 min.", "r²SCAN DFPT permittivity and Born charges with their ground state (8 atoms, 128 k-points, 432-point k-mesh for the density and further k-points of its own for the field's response): 33 s on 4 vCPUs (AMD EPYC).", "phonopy, phonon spectrum and thermal properties from given force constants (8 atoms): 3 s on 4 vCPUs (AMD EPYC).", "phonopy, phonon density of states from given force constants (8 atoms): 2 s on 4 vCPUs (AMD EPYC).", "phonopy, phonon dispersion from given force constants (8 atoms): 2 s on 4 vCPUs (AMD EPYC).", "Together these used 4.9 vCPU-hours."]}}